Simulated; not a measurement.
{"formula": "HfPdZn4", "space_group": "P6/mmm", "property": "plasma frequency and Fermi velocity", "method": {"name": "r²SCAN", "program": "The DFT code and BoltzTraP2 26.3.1", "known_error": "In our tests on 28 metals, its plasma frequencies missed the measured ones by 13% in the median and were mostly too high, most of all in the magnets Fe and FeSn, at 1.7 and 2.6 times the measured."}, "notes": ["BoltzTraP2 interpolated the bands from 189 irreducible k-points. The sums over the Fermi surface are at 300 K, without spin–orbit coupling. The plasma frequency is Drude's, unscreened. All electrons are taken to have one mean free path λ, which isn't calculated. Correlations that make electrons heavier are left out."], "values": {"plasma_frequency_eV": 4.76, "rms_fermi_velocity_1e5_m_per_s": 7.12, "resistivity_times_mean_free_path_1e-16_ohm_m2": 16.3, "lowest_plasma_frequency_eV": 4.47, "highest_plasma_frequency_eV": 5.29, "resistivity_times_mean_free_path_along_best_axis_1e-16_ohm_m2": 13.3, "resistivity_times_mean_free_path_along_worst_axis_1e-16_ohm_m2": 18.4}, "structure": {"cell": {"a": 4.282, "c": 5.731}, "sites": [["Hf", "1a", 0, 0, 0], ["Pd", "1b", 0, 0, 0.5], ["Zn", "4h", "1/3", "2/3", 0.2637]], "relaxed_in": "r²SCAN", "starting_structure": "a calculated one from the Alexandria database"}, "ground_state": {"method": "r²SCAN", "program": "dft", "energy_above_hull_meV_per_atom": 27, "magnetic_order": "none"}, "notes_on_the_results": {"notes": ["The plasma frequency is 4.47 eV in the ab plane and 5.29 along c, with a root mean square of 4.76. On their own k-mesh, these sums have 0.26 states per eV and atom at the Fermi level.", "The resistivity times λ is 18.4 × 10⁻¹⁶ Ω m² in the ab plane and 13.3 along c, with a harmonic mean of 16.3."]}, "run_times": {"this_property": ["r²SCAN single point with band energies, 3 runs (6 atoms, 567 k-points): from 7 s (bands at 80 k-points) to 18 s (bands at 320 k-points) on 4 vCPUs, summing to 36 s.", "BoltzTraP2, band interpolation and Boltzmann transport, 2 runs (6 atoms, 5 bands): 7 s (80 irreducible k-points) and 9 s (189 irreducible k-points) on 4 vCPUs (AMD EPYC).", "Together these used 3.5 vCPU-minutes."]}}